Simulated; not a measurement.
{"material": "amorphous SiO₂/largely crystalline HfO₂ with an oxide layer of 75% Th and 25% Mg", "family": "dipole layers between amorphous silica and largely crystalline hafnia", "design": {"dopant": "Th", "codopant": "Mg", "share": 25}, "added_cations_1e14_per_cm2": {"Mg": 1.81, "Th": 5.44}, "method": "Learned potentials made this structure. NEP89 quenched the two films, and PET-MAD relaxed them, and then, with every mass set to 25 u, melted the middle of the stack at 5000 K, held it at 3200 K for 4.5 ps, cooled it to 1400 K in 9 ps and then to 100 K, and relaxed it. r²SCAN at 500 eV (PAW, Γ point, dipole correction) then relaxed it for up to 12 steps, towards 0.12 eV/Å. Atoms tagged 0 stayed where the potentials put them, and those tagged 2 moved as one body. The undoped stacks' and crystalline oxides' values were calculated beforehand in the DFT code, with the same PAW files. A threshold shift is the vacuum step of a blank, which is the same stack with a layer of HfO₂, less this stack's.", "check_against_measurements": "This method missed its check: for six elements, differences between mean shifts were 0.32 V off, where 0.25 was allowed and predicting no change gives 0.44. That supports a large change's direction, and not its size. The other quantities are unchecked. No measured shift was compared for Th.", "limits": "There is no silicon channel, gate metal or fixed charge, and the layer was put at the interface by hand. The potentials have no explicit long-range electrostatics. PET-MAD's energies favour large dipoles more than r²SCAN's do, so it probably exaggerates differences between layers. The slab's free faces can set its gap. The melt's height is fixed by an assumed volume for each oxide, which the added thickness mostly repeats.", "note": "This is one small glass. Its step scatters from glass to glass by 0.6 to 1.2 V, depending on the layer, so only the mean of many is a prediction. A state's shares are as the DFT code divides it among the atoms, and another division would give other shares.", "zero_of_the_shifts": "The blank only adds HfO₂ to HfO₂, which should shift nothing, yet its vacuum step lies 0.26 ± 0.05 V from that of the stack with no layer, for an unknown cause. So the zero of these shifts is unsure by about that much, and those from the blank were mostly more negative than the measured ones.", "threshold_shift_of_all_cells_V": {"mean": -0.426, "standard_error": 0.066, "cells": 126, "mean_from_the_stack_with_no_layer": -0.151}, "r2SCAN": {"vacuum_step_hafnia_less_silica_eV": -1.21, "slab_gap_eV": 3.583, "highest_filled_state_shares": {"O": 0.94, "Si": 0.03, "Hf": 0.0, "Th": 0.01, "Mg": 0.01}, "lowest_empty_state_shares": {"O": 0.45, "Si": 0.0, "Hf": 0.55, "Th": 0.0, "Mg": 0.0}, "threshold_shift_V": 0.663, "largest_force_left_eV_per_angstrom": 0.117, "dopants": {"Mg": {"effective_coordination_number": 4.19, "oxygen_bond_angstrom": 2.027, "share_of_its_oxygens_on_Si": 0.67, "share_of_its_oxygens_on_Hf": 0.56}, "Th": {"effective_coordination_number": 5.63, "oxygen_bond_angstrom": 2.323, "share_of_its_oxygens_on_Si": 0.48, "share_of_its_oxygens_on_Hf": 0.52}}, "Si_O_Si_bridges": 41, "oxygens_on_one_Si": 15, "O_O_bonds": 0}, "structure_from_the_learned_potentials": {"cell_angstrom": [10.5, 10.5, 29.0], "elements": "O O Si Si O O O O O Si O O O Si Si Si O O Si O Si O O Si O Si O Si O O O O O O O Si Si O Si O Si Si Si O O O Si Si O Si O O O O Si O O Si O O O O O O Si O O O O O Si O Hf O O O O Hf Hf Hf O O O O O Hf O Hf O Hf O O O O Hf Hf O O Hf O O O Hf Hf Hf O O O O Hf O O Hf O O Hf Hf O O O O O O O O Hf O Hf O O O O Hf O O O Hf Hf O Hf O O Hf O Th Mg O O Th O Th Mg Th O O O O Th O O O O Th O O O", "tags": "0101110001010011111010110011101101100000001000010100000110111011010100112212122211112121211122221212111212221122211211221221111211121221222112121111111111111111111111", "positions_angstrom": [[4.548, 9.423, 6.176], [9.869, 3.457, 9.27], [1.286, 8.733, 8.785], [0.415, 2.266, 9.694], [0.666, 3.724, 16.206], [4.011, 1.673, 10.754], [8.358, 1.677, 8.346], [8.595, 7.397, 7.639], [8.01, 4.345, 7.451], [4.74, 5.581, 10.0], [7.079, 8.586, 5.686], [10.117, 1.201, 10.649], [4.397, 6.359, 8.563], [4.321, 5.8, 7.066], [3.183, 8.411, 13.631], [5.599, 1.297, 11.163], [9.133, 9.116, 9.823], [8.357, 4.578, 11.79], [7.87, 5.402, 16.09], [0.946, 1.65, 8.328], [9.332, 7.598, 9.109], [2.76, 8.645, 8.097], [6.246, 1.012, 9.721], [4.749, 5.477, 15.645], [8.089, 6.135, 5.46], [7.242, 4.876, 6.107], [0.52, 6.81, 16.504], [3.383, 2.692, 9.663], [10.132, 9.144, 14.934], [6.336, 0.711, 5.204], [5.234, 0.328, 12.399], [3.988, 6.146, 11.352], [6.229, 2.314, 7.243], [7.2, 6.956, 12.25], [2.583, 4.336, 12.888], [0.662, 1.818, 6.717], [0.393, 9.435, 6.11], [3.767, 2.085, 8.178], [6.037, 2.273, 5.646], [2.039, 2.406, 6.141], [8.977, 3.139, 7.915], [6.831, 1.205, 8.244], [1.578, 9.823, 11.657], [0.237, 0.528, 5.811], [6.647, 10.227, 7.623], [4.456, 2.57, 5.505], [3.451, 2.866, 6.76], [9.373, 10.174, 11.059], [1.895, 8.942, 5.668], [3.484, 5.67, 12.834], [9.952, 2.892, 6.632], [6.951, 3.549, 5.134], [3.434, 4.455, 7.043], [9.718, 8.455, 5.517], [8.378, 7.651, 6.052], [4.111, 4.099, 9.81], [1.843, 2.829, 10.254], [3.227, 8.516, 6.523], [8.135, 0.252, 11.89], [9.056, 4.982, 15.083], [4.782, 1.768, 14.789], [3.613, 6.975, 6.196], [8.042, 6.755, 17.019], [6.32, 5.496, 10.224], [6.135, 9.835, 6.126], [8.723, 6.513, 10.086], [0.512, 7.299, 8.962], [1.821, 0.644, 12.576], [0.296, 9.447, 7.723], [5.799, 5.492, 6.5], [7.636, 5.908, 11.168], [1.565, 9.721, 10.041], [1.402, 0.034, 22.336], [5.237, 8.788, 21.857], [2.182, 3.559, 20.367], [0.033, 0.038, 23.809], [10.352, 7.08, 19.765], [9.239, 1.784, 23.436], [1.401, 7.034, 22.335], [9.239, 8.782, 23.439], [4.733, 5.58, 13.883], [10.058, 1.719, 14.078], [1.854, 10.464, 20.223], [3.001, 5.066, 15.571], [5.282, 7.037, 23.815], [6.39, 7.079, 18.382], [8.094, 0.034, 23.864], [3.395, 5.125, 19.886], [2.514, 1.784, 22.052], [6.094, 3.652, 18.364], [2.295, 5.342, 18.282], [6.836, 1.725, 18.202], [0.034, 7.037, 23.81], [8.093, 3.534, 23.863], [3.986, 8.783, 23.44], [6.65, 7.034, 22.341], [0.303, 0.701, 16.526], [10.486, 5.29, 21.852], [8.764, 8.801, 16.274], [7.762, 1.784, 22.053], [2.678, 7.049, 20.191], [6.904, 0.118, 20.255], [6.056, 10.312, 18.307], [1.401, 3.534, 22.335], [3.402, 8.966, 19.912], [8.093, 7.033, 23.866], [5.282, 0.036, 23.814], [7.762, 5.285, 22.052], [9.604, 1.969, 18.496], [3.114, 1.759, 19.984], [7.764, 8.783, 22.053], [5.282, 3.536, 23.815], [3.986, 5.284, 23.441], [7.714, 4.182, 17.186], [9.471, 10.481, 20.026], [3.986, 1.783, 23.442], [0.816, 0.211, 14.618], [6.5, 5.635, 15.296], [10.487, 8.788, 21.852], [5.236, 5.289, 21.858], [7.337, 7.169, 20.128], [0.033, 3.535, 23.807], [2.841, 3.535, 23.863], [7.058, 3.388, 20.172], [2.467, 9.227, 14.841], [8.154, 1.65, 19.891], [4.985, 4.116, 16.61], [6.651, 0.033, 22.342], [4.363, 0.269, 19.443], [4.206, 3.134, 18.95], [7.506, 2.132, 14.475], [2.842, 0.034, 23.864], [1.192, 7.122, 18.337], [10.486, 1.789, 21.85], [2.515, 8.784, 22.049], [2.212, 1.791, 14.97], [9.238, 5.284, 23.437], [6.65, 3.534, 22.341], [5.235, 1.789, 21.857], [0.383, 0.354, 18.538], [10.169, 8.954, 18.078], [2.84, 7.034, 23.862], [8.978, 8.498, 19.891], [2.514, 5.284, 22.051], [2.788, 3.104, 16.754], [6.317, 7.142, 13.885], [5.117, 10.068, 16.576], [2.539, 6.855, 13.531], [6.251, 0.048, 14.572], [7.557, 8.899, 18.241], [9.084, 2.284, 16.159], [3.759, 8.641, 16.452], [8.421, 2.535, 12.51], [5.33, 5.478, 19.052], [7.312, 8.527, 14.945], [8.012, 0.176, 16.322], [5.055, 8.445, 18.869], [0.819, 5.463, 14.906], [2.468, 8.719, 18.118], [2.022, 1.639, 18.343], [4.742, 8.431, 13.981], [4.716, 6.87, 16.551], [3.485, 2.155, 13.198], [2.758, 8.852, 12.13], [6.247, 2.604, 11.831], [0.015, 9.484, 12.033]]}, "structure_after_r2SCAN": {"cell_angstrom": [10.5, 10.5, 29.0], "elements": "O O Si Si O O O O O Si O O O Si Si Si O O Si O Si O O Si O Si O Si O O O O O O O Si Si O Si O Si Si Si O O O Si Si O Si O O O O Si O O Si O O O O O O Si O O O O O Si O Hf O O O O Hf Hf Hf O O O O O Hf O Hf O Hf O O O O Hf Hf O O Hf O O O Hf Hf Hf O O O O Hf O O Hf O O Hf Hf O O O O O O O O Hf O Hf O O O O Hf O O O Hf Hf O Hf O O Hf O Th Mg O O Th O Th Mg Th O O O O Th O O O O Th O O O", "tags": "0101110001010011111010110011101101100000001000010100000110111011010100112212122211112121211122221212111212221122211211221221111211121221222112121111111111111111111111", "positions_angstrom": [[4.548, 9.423, 6.176], [9.877, 3.458, 9.26], [1.286, 8.733, 8.785], [0.412, 2.263, 9.692], [0.72, 3.552, 16.181], [4.006, 1.621, 10.724], [8.358, 1.677, 8.346], [8.595, 7.397, 7.639], [8.01, 4.345, 7.451], [4.756, 5.553, 9.972], [7.079, 8.586, 5.686], [10.114, 1.193, 10.639], [4.397, 6.359, 8.563], [4.321, 5.8, 7.066], [3.207, 8.321, 13.567], [5.58, 1.226, 11.155], [9.15, 9.099, 9.835], [8.368, 4.515, 11.711], [7.94, 5.181, 15.966], [0.946, 1.65, 8.328], [9.338, 7.588, 9.107], [2.76, 8.645, 8.097], [6.28, 1.015, 9.731], [4.813, 5.232, 15.546], [8.089, 6.135, 5.46], [7.242, 4.876, 6.107], [0.671, 6.578, 16.333], [3.378, 2.672, 9.664], [10.196, 9.004, 14.802], [6.336, 0.711, 5.204], [5.228, 0.199, 12.338], [4.007, 6.114, 11.323], [6.229, 2.314, 7.243], [7.213, 6.885, 12.207], [2.545, 4.288, 12.797], [0.662, 1.818, 6.717], [0.393, 9.435, 6.11], [3.767, 2.085, 8.178], [6.037, 2.273, 5.646], [2.039, 2.406, 6.141], [8.977, 3.139, 7.915], [6.831, 1.205, 8.244], [1.618, 9.786, 11.618], [0.237, 0.528, 5.811], [6.647, 10.227, 7.623], [4.456, 2.57, 5.505], [3.451, 2.866, 6.76], [9.393, 10.168, 11.062], [1.895, 8.942, 5.668], [3.499, 5.587, 12.776], [9.952, 2.892, 6.632], [6.951, 3.549, 5.134], [3.434, 4.455, 7.043], [9.718, 8.455, 5.517], [8.378, 7.651, 6.052], [4.124, 4.069, 9.808], [1.841, 2.82, 10.251], [3.227, 8.516, 6.523], [8.149, 0.218, 11.902], [9.095, 4.681, 14.953], [4.814, 1.548, 14.776], [3.613, 6.975, 6.196], [8.158, 6.55, 16.839], [6.337, 5.441, 10.169], [6.135, 9.835, 6.126], [8.741, 6.476, 10.057], [0.512, 7.299, 8.962], [1.914, 0.594, 12.518], [0.296, 9.447, 7.723], [5.799, 5.492, 6.5], [7.648, 5.854, 11.112], [1.573, 9.745, 10.011], [1.475, -0.249, 22.216], [5.31, 8.505, 21.736], [2.259, 3.283, 20.247], [0.106, -0.245, 23.688], [10.412, 6.801, 19.606], [9.312, 1.501, 23.316], [1.474, 6.751, 22.214], [9.312, 8.499, 23.318], [4.772, 5.391, 13.78], [10.073, 1.624, 14.022], [1.929, 10.183, 20.116], [3.086, 4.799, 15.448], [5.355, 6.754, 23.694], [6.47, 6.824, 18.237], [8.167, -0.249, 23.744], [3.475, 4.864, 19.79], [2.587, 1.501, 21.932], [6.169, 3.407, 18.282], [2.398, 5.082, 18.179], [6.945, 1.483, 18.1], [0.107, 6.754, 23.689], [8.166, 3.252, 23.743], [4.059, 8.5, 23.319], [6.723, 6.751, 22.22], [0.371, 0.504, 16.433], [10.56, 5.007, 21.731], [8.833, 8.614, 16.133], [7.835, 1.501, 21.932], [2.73, 6.775, 20.099], [6.999, -0.158, 20.145], [6.138, 10.064, 18.219], [1.474, 3.251, 22.215], [3.484, 8.679, 19.782], [8.166, 6.75, 23.745], [5.355, -0.247, 23.693], [7.836, 5.002, 21.931], [9.714, 1.729, 18.438], [3.208, 1.478, 19.887], [7.837, 8.5, 21.932], [5.355, 3.253, 23.695], [4.059, 5.0, 23.321], [7.771, 4.025, 17.131], [9.551, 10.203, 19.905], [4.06, 1.5, 23.321], [0.846, 0.097, 14.506], [6.562, 5.387, 15.173], [10.56, 8.505, 21.732], [5.309, 5.006, 21.737], [7.417, 6.904, 19.99], [0.106, 3.252, 23.687], [2.914, 3.252, 23.743], [7.138, 3.122, 20.082], [2.515, 9.164, 14.763], [8.25, 1.387, 19.793], [5.056, 3.886, 16.529], [6.724, -0.25, 22.221], [4.452, -0.01, 19.361], [4.3, 2.865, 18.872], [7.519, 2.018, 14.505], [2.915, -0.249, 23.743], [1.264, 6.859, 18.184], [10.56, 1.506, 21.73], [2.588, 8.501, 21.928], [2.222, 1.711, 14.87], [9.311, 5.001, 23.317], [6.723, 3.252, 22.22], [5.308, 1.506, 21.737], [0.474, 0.096, 18.422], [10.26, 8.696, 17.943], [2.914, 6.751, 23.742], [9.052, 8.226, 19.734], [2.587, 5.001, 21.93], [2.814, 2.908, 16.727], [6.317, 6.985, 13.837], [5.194, 9.833, 16.499], [2.587, 6.76, 13.528], [6.297, -0.123, 14.501], [7.631, 8.646, 18.104], [9.133, 2.096, 16.137], [3.834, 8.424, 16.337], [8.37, 2.503, 12.559], [5.411, 5.235, 18.949], [7.355, 8.343, 14.849], [8.078, -0.022, 16.203], [5.146, 8.175, 18.768], [0.892, 5.185, 14.754], [2.56, 8.447, 18.003], [2.144, 1.331, 18.238], [4.766, 8.297, 13.916], [4.796, 6.638, 16.432], [3.569, 2.111, 13.189], [2.74, 8.738, 12.071], [6.168, 2.53, 11.899], [0.052, 9.489, 12.028]]}, "run_times": ["melt and quench of 2 cells with the learned potential PET-MAD, 64 runs (166 atoms): 3,061 to 6,061 s each on 4 vCPUs (AMD EPYC, Intel Xeon).", "r²SCAN relaxation, 127 runs (166 atoms): 162 to 914 s each on 16 vCPUs (AMD EPYC, Intel Xeon).", "HSE06 single point, 4 runs (166 atoms): 492 to 948 s each on 16 vCPUs (AMD EPYC, Intel Xeon)."]}